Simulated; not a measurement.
{"formula": "WMoSe4", "space_group": "Cmm2", "property": "point defect", "of": {"defect": "W on Mo's site"}, "method": {"name": "HSE06 supercell at one k-point, with the atoms held where r²SCAN+rVV10 left them after a search in PBEsol, and corrected for its size", "program": "VASP 6.6.1, with our DFT code for the band gap and the permittivities, and pydefect 0.10.1 for the correction", "known_error": "This sort of defect wasn't checked systematically, but donors' levels deeper than 0.1 eV were 0.3 eV from measured ones on average, and anion vacancies' 0.5 eV."}, "notes": ["Charges from +2 to −2 were calculated, in a supercell of 48 atoms whose images lie 10.1 Å apart. There, at one mean-value k-point, away from Γ, VASP relaxed twelve defect structures with PBEsol, and then, with r²SCAN+rVV10, the best at each charge that the defect held. A relaxation stops, often at its first step in the second functional, once it is predicted to gain under 4 meV more in the first or 8 meV in the second, and that gain is counted. One that runs out of steps may have up to 50 meV left. The size correction (after Kumagai and Oba) uses a static permittivity of 6.2 to 15.4 by axis.", "Where W has a partly filled d or f shell, its levels are less sure, since its structures and spins are r²SCAN's, and a hybrid too can misplace such a shell.", "An electron that might trap itself beside it wasn't sought. Only the nearest neighbours are listed, so longer bonds may be left out."], "caution": "The crystal's structure or ground state is in some doubt; see the notes after the results.", "values": {"host_band_gap_eV": 1.5, "stable_charges": [0], "transition_levels": []}, "structure": {"cell": {"a": 3.311, "b": 13.329, "c": 5.713}, "sites": [["W", "2a", 0, 0, 0], ["Mo", "2b", 0, 0.5, 0.4978], ["Se", "4e", 0, 0.1247, 0.3323], ["Se", "4e", 0, 0.3756, 0.8327]], "relaxed_in": "r²SCAN+rVV10", "starting_structure": "a calculated one from the Open Quantum Materials Database"}, "ground_state": {"method": "r²SCAN+rVV10", "program": "our DFT code", "energy_above_hull_meV_per_atom": 6, "magnetic_order": "none"}, "notes_on_the_results": {"notes": ["VASP then ran HSE06 on one of the defect's structures and on the perfect cell, with the atoms held. Those are the states that were stable in r²SCAN or might become so, and the hybrid hasn't tested any other charge. The valence-band top is the perfect cell's highest level, moved by r²SCAN's step from its k-point to the true top, and the gap of 1.5 eV is HSE06's by our DFT code. These values leave out spin–orbit coupling, which narrows the ground state's gap by 0.04 eV.", "The defect is neutral at every Fermi level, with no level found in the gap. No positive state was found to be stable in the gap. No negative state was found to be stable in the gap.", "Counting from the valence-band top, the study from r²SCAN+rVV10's energies, in the same gap, has no level in the gap.", "At a charge of 0, it has 6 Se at 2.53 Å, where Mo had 6 Se at 2.53 Å.", "The remaining notes are on the crystal's structure and ground state.", "Another structure of this formula, one from the Materials Project in space group P-6m2, lies 5 meV per atom below the crystal.", "At its size, the gap in r²SCAN+rVV10 is typically 20 to 40% too narrow, by our tests, and can be under half the real one."]}, "run_times": {"this_property": ["Our DFT code, r²SCAN single point, 2 runs (6 atoms): 8 s (80 k-points) and 12 s (360 k-points) on 4 vCPUs (AMD EPYC).", "Our DFT code, r²SCAN single point with band energies, 4 runs (6 atoms): from 9 s (80 k-points, bands at 10 k-points) to 15 s (80 k-points, bands at 100 k-points) on 4 vCPUs (AMD EPYC), summing to 47 s.", "Our DFT code, HSE06 single point with band energies (6 atoms, 144 k-points, bands at 4 k-points): 81 s on 16 vCPUs (AMD EPYC).", "Our DFT code, r²SCAN DFPT Γ-point phonons, permittivity and Born charges with their ground state (6 atoms, 144 k-points, further k-points of its own for the field's response): 37 s on 16 vCPUs (AMD EPYC).", "pydefect, finite-size charge corrections, 11 runs: 2 to 3 s each on 4 vCPUs (AMD EPYC), summing to 29 s.", "Its runs, timed or not, include those on the perfect crystal, and the semilocal search for the defect's structures."]}}